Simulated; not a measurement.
{"formula": "MnRh2Al3", "space_group": "P4/mmm", "property": "Bader charges", "method": {"name": "r²SCAN, with Bader's analysis of the density", "program": "our DFT code", "known_error": "In our tests on over 100 crystals, our DFT code's and VASP's mean charges of an element differed by 0.01 e in the median, and by about 0.3 e at most, in perchlorates, where our DFT code's match a calculation with all the electrons."}, "notes": ["Sites are numbered by element in the order of the structure's list, and are given only where an element's atoms differ by 0.05 e or more.", "A Bader charge is not an oxidation state: in a salt it's usually smaller, and in an alloy it also counts how the atoms share the space.", "Our own script averages the atoms' charges, and gives any maximum of the density on a bond between two like atoms of a non-metal or metalloid to those atoms.", "Electrons between the atoms, as in an electride, count as an atom's unless the density has a maximum there.", "The remaining notes are on the crystal's structure and ground state.", "r²SCAN can give a metal moments that are too large, or that the real one lacks, and can choose the wrong order."], "caution": "The crystal's structure or ground state is in some doubt; see the notes after the results.", "structure": {"cell": {"a": 2.925, "c": 9.366}, "sites": [["Mn", "1a", 0, 0, 0], ["Rh", "2g", 0, 0, 0.3373], ["Al", "1d", 0.5, 0.5, 0.5], ["Al", "2h", 0.5, 0.5, 0.1737]], "relaxed_in": "r²SCAN", "starting_structure": "a calculated one from the Alexandria database"}, "values": {"mean_charges_e": {"Mn": -0.67, "Rh": -2.2, "Al": 1.69}, "charges_of_unlike_sites_e": {"Al1": 2.11, "Al2": 1.48}, "mean_basin_volumes_Å3": {"Mn": 16.3, "Rh": 21.8, "Al": 6.8}}, "ground_state": {"method": "r²SCAN", "program": "our DFT code", "energy_above_hull_meV_per_atom": 24, "magnetic_order": "ferromagnetic", "kind_of_order_is_decided_in_this_method": false}, "notes_on_the_results": {"notes": ["The remaining notes are on the crystal's structure and ground state.", "The magnetic order is undecided, since the lowest states are too close to rank with confidence."]}, "run_times": {"this_property": ["Our DFT code, r²SCAN single point with Bader charges (6 atoms, 1,152 k-points, spin-polarised): 43 s on 4 vCPUs (AMD EPYC)."]}}